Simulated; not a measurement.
{"defect": "As in place of Al", "place": "2.1 Å into the amorphous Al₂O₃ from interface 1, the upper cation-terminated (001) face of In₀.₅Ga₀.₅As under Al₂O₃", "stack": "Al₂O₃ on cation-terminated In₀.₅Ga₀.₅As(001)", "series": ["As on the Al site of amorphous Al₂O₃ in a stack of Al₂O₃ on cation-terminated In₀.₅Ga₀.₅As(001), by its depth at interface 1, the upper cation-terminated (001) face of In₀.₅Ga₀.₅As under Al₂O₃"], "model": "The clean cell has 262 atoms and is 11.8 × 11.7 Å in the plane. It repeats 19 Å of In₀.₅Ga₀.₅As and 13 Å of amorphous Al₂O₃, with no vacuum. The cell is a periodic stack of 19 Å of In₀.₅Ga₀.₅As(001), at its own r²SCAN lattice in the plane, and 13 Å of amorphous Al₂O₃, of about 3.2 g/cm³. The alloy is ordered, with In and Ga in alternate planes that are normal to the interface. The channel's two faces have 19 In–O, 14 Ga–O and 2 Ga–H bonds. The film has just enough oxygen to close every shell. The learned potentials NEP89 and PET-MAD melted the film and cooled it over about 140 ps, with restraints that kept the faces' chosen bonds, the layers and a small dipole, and kept it from crystallising. It was chosen from several such quenches for a clean gap and a weak field in the channel, in r²SCAN. r²SCAN made and undid 12 defects in it, to let it settle, and relaxed its atoms and its period. A real interface has many local structures, and this is only one model. The disorder of so small a cell leaves a built-in field of about 0.5 V/nm in the film, in HSE06, which shifts its levels with depth.", "method": "Plane-wave PAW DFT in our DFT code, with waves that fade out about a cutoff of 510 eV and end at 561, the one k-point (¼, ¼, ¼) and 0.01 eV of Gaussian smearing. The meta-GGA r²SCAN and the screened hybrid HSE06 each relaxed all the atoms, at a fixed lattice. The learned potential PET-MAD, which knows no charge, relaxed 48 starts near this site and proposed 21 forms. Rough neutral single points, and then the relaxed states' orbitals, suggested which charges could be stable with the Fermi level between about -1.6 and 2.5 eV on HSE06's scale below. No charge past ±4 was tried, nor past ±2 in a cell that differs from the clean one only by an O atom or an added H. r²SCAN relaxed the likeliest forms, and some that were built by rule, with the charge +2, +1, 0 or −1. In each charge that it held, it also relaxed any new form among the lowest two that another learned potential found from those forms and 32 or more distortions. That search had two rounds, whose starts and forms are counted together, repeats included. The second had more and other distortions, and handed up to twice as many forms to r²SCAN. HSE06 relaxed the lowest of them and further starts, with the charge +2, +1, 0 or −1. Each charge's lowest state was then solved again, in every functional, with a free spin and a search for lower electronic states. A charge counts only if it stays at the defect. Its periodic images are removed by this study's own solution of Komsa and Pasquarello's model, with a Gaussian charge and a fitted dipole between layers of calculated permittivity, lined up at the far atoms. As a check, HSE06 relaxed each state again in a cell of twice the area, without that search. A layer's band edges are calculated apart, in the same functional on a k-mesh, and lined up by the potential at its inner atoms. They are the bulk material's, and lack a thin layer's confinement, though a monolayer's are those of the lone sheet. A crystal's have r²SCAN's shift from spin–orbit coupling, which nothing else has, and a glass's lie in the tails of its bands. No energy has vibrations or temperature.", "known_errors": "Against 10 measured levels of dangling bonds at Si and SiC under SiO₂, HSE06 was 0.58 eV off on average (28% of the gap). That failed our check, as it did no better between like cases than predicting no change. On Si its +1/0 levels were on average 0.31 eV too low (28%), and its 0/−1 levels 0.13 eV too high (12%). On SiC those of a C adatom over a second-layer C, which may not be the measured centre, were 2.01 eV too high (62%). Against 46 measured levels of main-group defects in bulk crystals, placed in the middle of such stacks' channels, HSE06 gave a value for 43, and was 0.13 eV off on average (7% of the gap). That missed our marks, but beat predicting no change between like cases. Against 24 measured levels of transition metals placed likewise, HSE06 was 0.18 eV off on average (13% of the gap). That passed our check. Against 9 measured levels in insulators, which are less surely assigned, HSE06 gave a value for 7, and was 0.54 eV off on average (8% of the insulator's calculated gap), mostly too low. That missed our marks, but beat predicting no change between like cases. Against 36 measured valence offsets at insulators, HSE06 was 0.73 eV off on average (36% of their size), mostly too low. That missed our marks, but beat predicting no change between like cases. HSE06's isotropic hyperfine couplings were a median of 22% from 9 measured ones. That missed our marks, but beat predicting no change between like cases. This stack's HSE06 barrier for holes from In₀.₅Ga₀.₅As into amorphous Al₂O₃, as a mean over its interfaces, is 0.50 eV (19%) under one laboratory's measurement. This stack's HSE06 barrier for electrons from the valence edge of In₀.₅Ga₀.₅As into amorphous Al₂O₃, as a mean over its interfaces, is 0.08 eV (2%) under the median of 2 laboratories' measurements. A 4×4 k-mesh moved r²SCAN's formation energies of seven defects by up to 0.03 eV (about 1%) in a stack on Si that is 12 Å wide, and a Si vacancy's by 0.18 eV (about 5%) in one of 11 Å. The search for forms had one round unless the method says two, and it can miss a lower one, above all in a glass. After one round, a harder search put some charge over 0.1 eV lower in r²SCAN in 18 of 70 random defects, by 0.55 eV on average (19% of those formation energies) and up to 1.3. After two, a third round did so in 8 of 50 others, by 0.47 eV on average (23% of those formation energies) and up to 1.0. A state with fewer than two unpaired electrons had our DFT code's light search for lower electronic states, and its standard one lowered none of 180 such states. In 139 defects, VASP's r²SCAN levels on the same structures differed by 0.02 eV on average (0.8% of the first layer's HSE06 gap).", "notes": ["In HSE06 these atoms have left their sites in the clean stack, by up to 2.1 Å: in charge 0, O113. The energies and levels of such a charge include that rearrangement.", "In HSE06's charge 0 the stack has rebonded well beyond the defect, and an atom over 5 Å away has moved by over 1 Å. Its energy and levels include that rearrangement.", "In HSE06's charge 0 the atoms that have moved or rebonded reach nearly or right across the cell, so that form may need its own periodic images. ", "The defect may have further levels in its own layer's wider gap, since a charge whose orbital lies in the bands of In₀.₅Ga₀.₅As can't be kept on it here.", "At a level outside the gap of In₀.₅Ga₀.₅As, one of the two charges would in time give its carrier to those bands. It stays at the defect here, since this thin cell's gap is wider or its own atoms hold it."], "conventions": "Edges, levels and orbitals count from each functional's own valence edge of In₀.₅Ga₀.₅As, where that layer comes nearest to the defect. A formation energy has the Fermi level there, and exchanges atoms with grey As and fcc Al. A solid element has its r²SCAN structure, with rVV10 for As, a dense k-mesh, and no spin unless it's Cr, Mn, Fe, Co or Ni. A hybrid's energy for a metal is a doubtful zero, as the program often warned there of an unstable state, and its search lowered Co and Ni by 0.1 to 0.3 eV an atom. Atoms keep their numbers in the clean stack. The near atoms' places count from the defect's centre, with z across the layers. Each is at its periodic image nearest that, so a bond may cross the cell's edge. An IAO charge is an atom's charge in our DFT code's intrinsic atomic orbitals. A distortion includes any shift of whole layers against each other, which so small a cell can exaggerate.", "the_site_in_the_clean_stack_in_HSE06": {"atoms": [{"atom": "Al210", "bonds_angstrom": ["O 1.830", "O 1.910", "O 1.927", "O 1.959", "O 1.973", "O 1.982"], "iao_charge": 1.27}]}, "band_edges_eV": {"HSE06": {"In₀.₅Ga₀.₅As": {"valence": 0.0, "conduction": 0.52}, "amorphous Al₂O₃": {"valence": -2.27, "conduction": 3.17}}, "HISS": {"In₀.₅Ga₀.₅As": {"valence": 0.0, "conduction": 0.84}, "amorphous Al₂O₃": {"valence": -2.77, "conduction": 3.73}}, "TASK": {"In₀.₅Ga₀.₅As": {"valence": 0.0, "conduction": 0.83}, "amorphous Al₂O₃": {"valence": -1.8, "conduction": 4.32}}, "r²SCAN": {"In₀.₅Ga₀.₅As": {"valence": 0.0, "conduction": 0.19}, "amorphous Al₂O₃": {"valence": -1.65, "conduction": 2.72}}, "G₀W₀ from HSE06, in the bulk crystal, on HSE06's scale, with no like correction to the defect's levels": {"known_error": "G₀W₀'s edges aren't shown to be better than the hybrids'. It has no vertex terms or vibrations, its gap of Si is 1.41 eV, or 26% over the 1.12 measured at room temperature, and a start from r²SCAN made seven crystals' gaps 6 to 15% narrower.", "In₀.₅Ga₀.₅As": {"valence": -0.53, "conduction": 0.14}}}, "lowest held charges as the Fermi level rises through the gap of In₀.₅Ga₀.₅As": {"HSE06": ["0"], "HISS": ["+2", "0"], "TASK": ["0"], "r²SCAN": ["0"]}, "charge_transition_levels": [{"charges": "+2/+1", "eV": {"HSE06": 0.71, "HISS": 0.97, "TASK": 0.68, "r²SCAN": 0.33}, "against In₀.₅Ga₀.₅As": {"over the conduction edge": ["HSE06", "HISS", "r²SCAN"], "in the gap": ["TASK"]}, "in_HSE06": {"both_charges_can_be_the_lowest": false, "mass_weighted_distortion_angstrom_root_u": 4.8, "note": "The two charges differ in their bonds, so the distortion and any relaxation energy include that rebonding, which may have a barrier.", "from the edges of In₀.₅Ga₀.₅As, eV": {"over_valence": 0.71, "under_conduction": -0.19}, "from the edges of amorphous Al₂O₃, eV": {"over_valence": 2.98, "under_conduction": 2.46}, "eV in a cell of twice the area": 0.71}}, {"charges": "+2/0", "eV": {"HSE06": -0.12, "HISS": 0.02, "TASK": -0.34, "r²SCAN": -0.38}, "against In₀.₅Ga₀.₅As": {"under the valence edge": ["HSE06", "TASK", "r²SCAN"], "in the gap": ["HISS"]}, "in_HSE06": {"both_charges_can_be_the_lowest": true, "mass_weighted_distortion_angstrom_root_u": 18.2, "note": "The two charges differ in their bonds, so the distortion and any relaxation energy include that rebonding, which may have a barrier.", "from the edges of In₀.₅Ga₀.₅As, eV": {"over_valence": -0.12, "under_conduction": 0.64}, "from the edges of amorphous Al₂O₃, eV": {"over_valence": 2.15, "under_conduction": 3.29}}}, {"charges": "+1/0", "eV": {"HSE06": -0.95, "HISS": -0.94, "TASK": -1.36, "r²SCAN": -1.09}, "against In₀.₅Ga₀.₅As": {"under the valence edge": ["HSE06", "HISS", "TASK", "r²SCAN"]}, "in_HSE06": {"both_charges_can_be_the_lowest": false, "mass_weighted_distortion_angstrom_root_u": 16.7, "note": "The two charges differ in their bonds, so the distortion and any relaxation energy include that rebonding, which may have a barrier.", "from the edges of In₀.₅Ga₀.₅As, eV": {"over_valence": -0.95, "under_conduction": 1.47}, "from the edges of amorphous Al₂O₃, eV": {"over_valence": 1.32, "under_conduction": 4.12}, "at the fixed atoms of charge +1": {"vertical_level_eV": 1.05, "relaxation_energy_eV": 2.0}}}], "U = E(q+1) + E(q−1) − 2E(q), in eV, by q": {"+1": {"HSE06": -1.66, "HISS": -1.9, "TASK": -2.04, "r²SCAN": -1.43}}, "charge_states": [{"charge": "+2", "formation_energy_eV": {"HSE06": 5.86, "HISS": 5.96, "r²SCAN": 6.56}, "in_HSE06": {"net_spin_moment_mu_B": 0, "atoms": [{"atom": "As263", "bonds_angstrom": {"O113": 1.729, "O167": 1.856, "O217": 1.868, "O176": 1.872, "O110": 1.874, "O134": 1.888}, "iao_charge": 2.0}, {"atom": "In101", "bonds_angstrom": {"O108": 2.145, "O235": 2.32, "As95": 2.629, "As90": 2.696}, "bond_angles_degrees": [96.5, 104.5, 105.4, 106.5, 117.8, 123.2], "iao_charge": 0.82, "iao_charge_in_the_clean_stack": 0.93}, {"atom": "O113", "bonds_angstrom": {"As263": 1.729, "Al180": 1.794}, "bond_angles_degrees": [135.5], "iao_charge": -0.85, "iao_charge_in_the_clean_stack": -0.89}, {"atom": "Al130", "bonds_angstrom": {"O139": 1.751, "O229": 1.789, "O182": 1.851, "O167": 1.889}, "bond_angles_degrees": [87.0, 89.5, 100.1, 112.2, 113.6, 145.3], "iao_charge": 1.37, "iao_charge_in_the_clean_stack": 1.35}, {"atom": "O176", "bonds_angstrom": {"Al248": 1.83, "As263": 1.872, "Al252": 1.947}, "bond_angles_degrees": [95.2, 99.8, 116.7], "iao_charge": -0.81, "iao_charge_in_the_clean_stack": -0.87}], "new_bonds_angstrom": {"O110–As263": 1.87, "O113–As263": 1.73, "O134–As263": 1.89, "O167–As263": 1.86, "O176–As263": 1.87, "O217–As263": 1.87}, "broken_bonds_angstrom": {"In101–O113": 2.84, "Al130–O176": 2.4}, "largest_move_of_a_host_atom_angstrom": {"within 5 Å": 0.37, "beyond": 0.23}, "included_correction_for_periodic_images_eV": 0.26, "near_atoms_angstrom": {"As263": [-0.2, 0.06, 0.08], "O167": [1.65, 0.09, 0.27], "O113": [-0.38, -1.41, -0.82], "O110": [-0.26, 1.06, -1.5], "O217": [-0.22, -0.94, 1.66], "O176": [0.05, 1.75, 0.83], "O134": [-1.95, 0.6, 0.53], "Al248": [0.01, 2.65, -0.76], "Al138": [1.46, -1.19, 2.16], "Al130": [2.36, 1.43, 1.4], "Al252": [-1.54, 1.86, 1.95], "Al180": [-0.49, -3.15, -0.42], "Ga98": [-1.51, 0.61, -2.96], "O139": [2.04, 0.41, 2.79], "Al245": [-1.71, -1.94, 2.34], "Al145": [-3.43, 0.68, -0.53], "O107": [-2.94, -0.16, -1.98], "Al241": [3.51, -0.83, 0.14], "In101": [1.8, -1.99, -2.54], "O108": [3.31, -0.75, -1.64], "O235": [1.22, -3.58, -0.95], "O182": [4.04, 0.8, 0.92], "As90": [0.01, -0.81, -4.17], "O229": [2.38, 3.17, 1.79], "As95": [3.05, -3.36, -4.41]}}, "change of HSE06's formation energy in a cell of twice the area, eV": 0.03}, {"charge": "+1", "formation_energy_eV": {"HSE06": 6.57, "HISS": 6.93, "r²SCAN": 6.89}, "in_HSE06": {"net_spin_moment_mu_B": 1, "atoms": [{"atom": "As263", "bonds_angstrom": {"O167": 1.822, "O113": 1.843, "O217": 1.98, "O110": 2.027, "O176": 2.029}, "iao_charge": 1.63}, {"atom": "Al138", "bonds_angstrom": {"O217": 1.741, "O149": 1.747, "O230": 1.794, "O139": 1.824}, "bond_angles_degrees": [86.6, 103.5, 107.3, 109.1, 117.1, 126.1], "iao_charge": 1.35, "iao_charge_in_the_clean_stack": 1.34}, {"atom": "O167", "bonds_angstrom": {"As263": 1.822, "Al130": 1.871, "Al241": 1.979}, "bond_angles_degrees": [95.3, 113.4, 149.4], "iao_charge": -0.82, "iao_charge_in_the_clean_stack": -0.89}], "new_bonds_angstrom": {"O110–As263": 2.03, "O113–As263": 1.84, "O167–As263": 1.82, "O176–As263": 2.03, "O217–As263": 1.98}, "broken_bonds_angstrom": {"Al138–O167": 2.4}, "largest_move_of_a_host_atom_angstrom": {"within 5 Å": 0.26, "beyond": 0.14}, "hirshfeld_spins": {"As263": 0.29, "O134": 0.14, "O113": 0.13, "O110": 0.1}, "hyperfine_couplings_MHz": [{"atom": "As263", "isotope": "As-75", "isotropic": 6324.7, "principal_values": [6272.7, 6281.8, 6419.7]}, {"atom": "O113", "isotope": "O-17", "isotropic": -94.0, "principal_values": [-139.9, -71.2, -70.9]}, {"atom": "O134", "isotope": "O-17", "isotropic": -81.9, "principal_values": [-129.4, -58.3, -58.0]}, {"atom": "O217", "isotope": "O-17", "isotropic": -74.2, "principal_values": [-103.2, -59.9, -59.6]}], "localised_orbitals": [{"eV": 0.8, "spin": "down", "filling": 0.0, "share_on_the_near_atoms": 0.79, "largest_shares": {"As263": 0.26, "O134": 0.11, "O113": 0.1, "O110": 0.08}}], "included_correction_for_periodic_images_eV": 0.06, "near_atoms_angstrom": {"As263": [-0.08, -0.07, -0.02], "O167": [1.72, 0.04, 0.22], "O113": [-0.02, -1.63, -0.99], "O176": [0.17, 1.76, 0.83], "O217": [-0.17, -1.15, 1.63], "O110": [-0.16, 1.1, -1.67], "O134": [-2.12, 0.79, 0.63], "Al248": [0.02, 2.6, -0.77], "Al138": [1.47, -1.29, 2.2], "Al130": [2.24, 1.42, 1.38], "Al252": [-1.55, 1.87, 1.93], "Ga98": [-1.5, 0.65, -2.97], "O139": [1.99, 0.36, 2.77], "Al245": [-1.69, -1.97, 2.31], "O107": [-2.9, -0.13, -1.94], "Al145": [-3.45, 0.74, -0.5], "Al241": [3.5, -0.82, 0.16], "O149": [2.79, -2.04, 1.34], "O230": [1.71, -1.83, 3.89]}}, "change of HSE06's formation energy in a cell of twice the area, eV": 0.03}, {"charge": "0", "formation_energy_eV": {"HSE06": 5.62, "HISS": 5.99, "r²SCAN": 5.79}, "in_HSE06": {"net_spin_moment_mu_B": 0, "atoms": [{"atom": "As263", "bonds_angstrom": {"O176": 1.82, "O217": 1.884, "O167": 1.906, "O134": 2.183}, "bond_angles_degrees": [76.8, 77.5, 81.5, 86.9, 105.3, 147.7], "iao_charge": 1.34}, {"atom": "In99", "bonds_angstrom": {"O105": 2.075, "O111": 2.118, "As89": 2.594, "As96": 2.821}, "bond_angles_degrees": [85.6, 100.4, 105.5, 106.7, 116.2, 139.4], "iao_charge": 0.9, "iao_charge_in_the_clean_stack": 0.95}, {"atom": "O184", "bonds_angstrom": {"Al202": 1.726, "Al207": 1.83, "Al143": 1.974}, "bond_angles_degrees": [88.2, 124.5, 130.9], "iao_charge": -0.9, "iao_charge_in_the_clean_stack": -0.9}, {"atom": "In101", "bonds_angstrom": {"O108": 2.137, "O113": 2.204, "As95": 2.607, "As90": 2.762}, "bond_angles_degrees": [95.0, 109.0, 109.9, 111.5, 113.1, 117.8], "iao_charge": 0.81, "iao_charge_in_the_clean_stack": 0.93}, {"atom": "O235", "bonds_angstrom": {"Al177": 1.778, "Al234": 1.794, "Al180": 1.795}, "bond_angles_degrees": [98.4, 107.9, 148.7], "iao_charge": -0.93, "iao_charge_in_the_clean_stack": -0.89}, {"atom": "O116", "bonds_angstrom": {"Al246": 1.727, "Ga104": 1.794}, "bond_angles_degrees": [133.2], "iao_charge": -0.87, "iao_charge_in_the_clean_stack": -0.85}, {"atom": "Al177", "bonds_angstrom": {"O106": 1.764, "O235": 1.778, "O173": 1.796, "O113": 1.833}, "bond_angles_degrees": [84.7, 96.9, 102.5, 114.9, 118.6, 133.9], "iao_charge": 1.36, "iao_charge_in_the_clean_stack": 1.35}, {"atom": "O171", "bonds_angstrom": {"Al202": 1.783, "Al252": 1.785, "Al154": 2.263}, "bond_angles_degrees": [83.4, 115.1, 161.3], "iao_charge": -0.9, "iao_charge_in_the_clean_stack": -0.88}], "new_bonds_angstrom": {"O113–Al177": 1.83, "O134–As263": 2.18, "Al143–O184": 1.97, "Al154–O171": 2.26, "O167–As263": 1.91, "O176–As263": 1.82, "O217–As263": 1.88, "Al234–O235": 1.79}, "broken_bonds_angstrom": {"In99–O184": 2.75, "In101–O235": 4.39, "O116–Al177": 3.34, "O171–Al234": 2.69, "O176–Al252": 2.68}, "largest_move_of_a_host_atom_angstrom": {"within 5 Å": 2.1, "beyond": 2.02}, "included_correction_for_periodic_images_eV": 0.0, "near_atoms_angstrom": {"As263": [0.0, 0.0, 0.0], "O176": [0.52, 1.65, 0.58], "O217": [-0.12, -1.06, 1.55], "O167": [1.86, -0.22, 0.33], "O134": [-1.89, 0.9, 0.61], "O110": [-0.06, 1.5, -2.06], "Al248": [0.08, 2.69, -0.85], "Al138": [1.6, -1.27, 2.01], "Al130": [2.36, 1.37, 1.31], "Al252": [-1.7, 1.92, 2.06], "Al245": [-1.6, -1.88, 2.24], "O107": [-2.8, -0.02, -1.92], "Ga98": [-1.43, 0.78, -3.02], "Al145": [-3.31, 0.86, -0.48], "O139": [2.1, 0.36, 2.73], "O113": [1.08, -3.23, -0.92], "Al241": [3.63, -0.84, 0.14], "In101": [1.95, -1.98, -2.52], "O108": [3.42, -0.68, -1.67], "Al180": [-0.61, -3.86, -0.33], "As90": [-0.01, -0.86, -4.11], "O111": [-3.78, 2.53, -0.78], "O171": [-2.46, 3.5, 1.75], "Al234": [-0.9, 5.04, 0.18], "Al177": [1.87, -4.87, -0.71], "Al202": [-3.92, 3.46, 0.73], "Al154": [-0.83, 4.25, 3.13], "O235": [0.21, -5.45, -0.47], "As89": [-2.79, 2.39, -4.27], "In99": [-4.02, 3.79, -2.46], "O116": [4.67, -3.42, -1.81], "O173": [2.6, -5.73, 0.68], "As95": [3.02, -3.38, -4.44], "Al143": [-3.39, -5.35, -0.85], "O106": [2.72, -5.58, -2.09], "Al246": [5.76, -3.24, -0.49], "O184": [-4.43, 4.94, 0.0], "O105": [-3.05, 5.62, -2.38], "Ga104": [4.27, -4.79, -2.9], "Al207": [-5.42, -5.52, 0.84], "As96": [5.79, 5.16, -3.83]}}, "higher_forms_without_the_electronic_search": {"r²SCAN": [{"eV_higher": 0.37, "net_spin_moment_mu_B": 0, "new_bonds_angstrom": {"O113–As263": 1.83, "O134–Al202": 1.95, "Al143–O184": 1.91, "Al154–O171": 2.18, "O167–As263": 1.82, "O217–As263": 1.87}, "broken_bonds_angstrom": {"In99–O184": 2.99, "In101–O235": 3.31, "O132–Al152": 2.6, "Al138–O167": 2.4}}, {"eV_higher": 0.46, "net_spin_moment_mu_B": 0, "new_bonds_angstrom": {"O113–As263": 1.87, "Al143–O184": 2.02, "O167–As263": 1.85, "O217–As263": 1.87}, "broken_bonds_angstrom": {"In99–O184": 2.84, "In101–O235": 3.36}}]}}], "to_add_to_HSE06's_formation_energies_eV": {"with Al from amorphous Al₂O₃ that is in equilibrium with the element O": -7.49}, "charges_tried_and_not_held": {"HSE06": {"−1": "the charge or a change of bonds went elsewhere in the stack"}, "r²SCAN": {"−1": "an electron lay in the stack's own empty states, wholly or in part"}}, "agreement_of_the_functionals": {"formation_energies_of_one_sign": "3 of 3"}, "run_times": ["r²SCAN relaxation in our DFT code, 5 runs (262 atoms): 176 to 688 s each on 16 vCPUs (AMD EPYC, Intel Xeon).", "search of the defect's forms with the learned potential PET-MAD, 2 runs (262 atoms): 242 to 313 s each on 16 vCPUs (AMD EPYC, Intel Xeon).", "r²SCAN single point with a search for lower states in our DFT code (262 atoms): 114 s on 32 vCPUs (AMD EPYC).", "r²SCAN rough single points on the proposed forms in our DFT code, 6 runs (262 atoms): 144 to 588 s each on 16 vCPUs (AMD EPYC 9755, Intel Xeon).", "r²SCAN relaxation in our DFT code, 17 runs (262 atoms): 15 to 31 s each on one H100.", "relaxations with a learned potential, and not DFT, 6 runs (262 atoms): 5 to 20 s each on one shared H100.", "r²SCAN single point with a search for lower states in our DFT code, 3 runs (262 atoms): 15 to 19 s each on one H100.", "HSE06 relaxation in our DFT code (262 atoms): 330 s on 32 vCPUs (AMD EPYC).", "HSE06 single point with a search for lower states in our DFT code (262 atoms): 55 s on one H200.", "HSE06 relaxation in our DFT code, 7 runs (262 to 524 atoms): 21 to 147 s each on one H100.", "HSE06 single point with a search for lower states in our DFT code, 4 runs (262 atoms): 55 to 62 s each on one H100.", "HISS single point with a search for lower states in our DFT code, 4 runs (262 atoms): 70 to 74 s each on one H100.", "TASK single point with a search for lower states in our DFT code, 3 runs (262 atoms): 15 to 19 s each on one H100.", "TASK single point with a search for lower states in our DFT code (262 atoms): 143 s on 32 vCPUs (AMD EPYC).", "HSE06 relaxation in our DFT code (524 atoms): 81 s on one H200."]}